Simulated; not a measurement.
{"subject": "SnO₂ with Ge on 4.17% of the Sn sites (1.1×10²¹ cm⁻³)", "series": ["Dopants on 4.17% of the Sn sites of SnO₂ (1.1×10²¹ cm⁻³)", "Ge on Sn in SnO₂"], "host": {"name": "SnO₂", "space_group": "P4_2/mnm", "conventional_vectors_ang": {"a": [4.759, 0.0, 0.0], "b": [0.0, 4.759, 0.0], "c": [0.0, 0.0, 3.201]}, "about": "Its lattice was relaxed beforehand in our DFT code, with r²SCAN.", "conduction_edge_at": "Γ", "valence_edge_at": "Γ"}, "cell": {"about": "One neutral dopant in a periodic cell with the undoped lattice, so the dopants form an ordered array, all of them substitutional, with no pairs, clusters or compensating defects. It doesn't show whether so much can be dissolved, or how much of it would be active in a real sample. In particular, one neutral dopant can't form a negative DX centre by taking another's electron.", "formula": "Sn23O48Ge", "nearest_dopants_apart_ang": 9.5, "vectors_ang": [[0.0, 9.519, 0.0], [-9.519, 0.0, 0.0], [4.759, 4.759, 9.603]]}, "structure": {"method": "r²SCAN in VASP 6.6.1 (our patched build), on a k-mesh of 3×3×3, through Γ, with our own optimiser. PBEsol first relaxed 6 starts with no symmetry in a cell of 72 atoms: the dopant on its site, with its neighbours moved out or in, with a bond broken in either of two ways, and shaken. r²SCAN then relaxed the lowest few there, each with the symmetry that it nearly had, and the best once more with no symmetry and a bond stretched. A form with less symmetry is taken only if it's lower by about 0.03 eV. In r²SCAN, a dopant whose valence differs from the replaced atom's began with a moment, and unless one is given lost it, or was lower without it. A hybrid's own relaxation, which wasn't run, might trap a carrier that this leaves free.", "site": "Sn site, beside 6 O", "point_group": "mmm", "keeps_the_site's_symmetry": true, "dopant's_move_ang": 0.0, "bonds_ang": ["O 1.939", "O 1.939", "O 1.939", "O 1.939", "O 1.950", "O 1.950"], "the_replaced_atom's_bonds_ang": ["O 2.058", "O 2.058", "O 2.067", "O 2.067", "O 2.067", "O 2.067"], "atoms_near_the_dopant_ang": ["Ge 0.000 0.000 0.000", "O -0.888 0.888 1.478", "O -0.888 0.888 -1.478", "O 0.888 -0.888 1.478", "O 0.888 -0.888 -1.478", "O 1.379 1.379 0.000", "O -1.379 -1.379 0.000", "Sn 0.000 0.000 -3.147", "Sn 0.000 0.000 3.147", "O -3.328 1.471 0.000", "O -1.471 3.328 0.000", "O 1.471 -3.328 0.000", "O 3.328 -1.471 0.000", "Sn 2.348 2.348 1.588", "Sn 2.348 2.348 -1.588", "Sn -2.348 -2.348 1.588", "Sn -2.348 -2.348 -1.588", "Sn -2.363 2.363 1.585", "Sn -2.363 2.363 -1.585", "Sn 2.363 -2.363 1.585", "Sn 2.363 -2.363 -1.585", "O 1.446 1.446 -3.201", "O -1.446 -1.446 3.201", "O -1.446 -1.446 -3.201", "O 1.446 1.446 3.201"]}, "lattice_strain": {"method": "r²SCAN in VASP 6.6.1 (our patched build): the doped cell's stress, less the undoped cell's and corrected for the plane waves' cutoff and the forces left on its atoms, over the host's stiffness. This is the strain that would free the cell, to first order, averaged over the dopant's orientations. It includes the free carriers' own effect. The bands below are at the undoped lattice, and the gap's further change is the undoped host's under this strain, in r²SCAN.", "known_error": "Against measured lattices, for 17 dopants in Si, Ge, diamond, GaAs, GaSb and two oxides, the median error in the strain over the dopants' density was 0.25 Å³, or 9%, with every sign right, which passed our check. In those oxides, Nb's in SrTiO₃ was 1% too large, and Sn's in In₂O₃ 37% too small. It has no layered host.", "mean_linear_strain_percent": -0.327, "by_axis_percent": {"across c": -0.287, "along c": -0.407}, "linear_strain_over_the_dopants'_density_ang3": -2.84, "gap's_further_change_eV": 0.117}, "bands": {"method": "Each method is a self-consistent run in VASP 6.6.1 (our patched build) on the structure above, with a Gaussian smearing of 0.08 eV and no spin–orbit coupling. Our own script unfolds its orbitals by projecting them on the host's Bloch states. A doped cell's band edge is where most of the weight of the host's edge state has gone, so the dopant's own states may lie in the gap beyond it. Where the dopant splits degenerate states, an edge or valley is the mean of those that fold onto one k-point of the cell. Changes are from the same cell with no dopant, and an edge's own shift is against the mean potential at the cores of the host's atoms beyond the dopant's neighbours. A share on an atom is that of the weight within all the atoms' spheres. Carriers count as free where over half of their orbital (or 35%, if that gives a whole number of them) lies on the host's few states nearest the edge, or nearly all on its nearest dozen, and the edge itself holds some. Two filled orbitals that share one such state evenly count as one. The plane waves reach 430 eV, with the PAW files Ge_d_GW, O_GW and Sn_d. The array folds host states near the conduction edge onto each other, and the dopant's self-consistent potential mixes them. The scattering potential is the root-mean-square matrix element between those that first become nearly level, about 1.50 eV from the edge and 0.65 Å⁻¹ apart, times the cell's volume. Where a second band is nearly level at the same wavevector, the mean includes the element with it too, which may be zero by symmetry. In the Born approximation the rate of scattering between them goes as its square. It isn't a mobility, and says nothing of scattering between other states. It's left out where the dopant mixes them strongly with further levels.", "known_error": "For 11 isovalent dopants in tetrahedral hosts and In₂O₃, HSE06's change of gap, with the lattice free, always had the measured sign, and a median error of 0.02 eV, or 18% (15 to 34% in the meta-GGAs). It missed our check on the differences between one host's dopants. In our tests on F in ZnO and Al in Si, a cutoff of 620 eV with finer grids moved the meta-GGAs' change of gap, Fermi level and mass by at most 1%. For Al in 54 atoms of Si, a finer k-mesh moved HSE06's by 3%, 1% and under 1%. The array's shape matters. For 147 dopants in two shapes of cell, scaled to one concentration, r²SCAN's change of gap differed by a median of 0.012 eV (28% of it), and for one in ten by over 0.04 eV, or more than its own size.", "HSE06, a screened hybrid": {"k_mesh": "2×2×2, shifted off Γ", "spin": "It was run without spin.", "outcome": "It gives no free carriers.", "undoped_gap_eV": 2.828, "gap_change_eV": -0.133, "conduction_edge": {"shift_eV": -0.076, "weight_kept_percent": 99, "on_the_dopant_percent": 2.8}, "valence_edge": {"shift_eV": 0.057, "weight_kept_percent": 97, "on_the_dopant_percent": 0.0}, "gap_between_the_cell's_filled_and_empty_bands_at_the_k_points_run_eV": 2.695, "conduction_band_at_the_level_that_one_electron_for_each_dopant_would_reach": {"slope_over_the_undoped_band's": 1.01, "with_only_the_seven_nearest_put_down_to_the_array": 1.0, "with_the_array's_own_slowing": 1.0, "weight_kept_percent": 99, "on_the_dopant_percent": 2.4, "mostly_in_its_shell": "s", "on_the_replaced_atom_when_undoped_percent": 2.3}}, "r²SCAN, a meta-GGA": {"k_mesh": "4×4×4, shifted off Γ", "spin": "It was run without spin.", "outcome": "It gives no free carriers.", "undoped_gap_eV": 1.787, "gap_change_eV": -0.136, "conduction_edge": {"shift_eV": -0.079, "weight_kept_percent": 99, "on_the_dopant_percent": 3.0}, "valence_edge": {"shift_eV": 0.057, "weight_kept_percent": 97, "on_the_dopant_percent": 0.0}, "gap_between_the_cell's_filled_and_empty_bands_at_the_k_points_run_eV": 1.651, "conduction_band_at_the_level_that_one_electron_for_each_dopant_would_reach": {"slope_over_the_undoped_band's": 1.0, "with_only_the_seven_nearest_put_down_to_the_array": 1.0, "with_the_array's_own_slowing": 1.0, "weight_kept_percent": 99, "on_the_dopant_percent": 2.6, "mostly_in_its_shell": "s", "on_the_replaced_atom_when_undoped_percent": 2.2}, "scattering_potential_for_electrons_eV_ang3": 5.0}, "TASK, a meta-GGA made for band gaps": {"k_mesh": "4×4×4, shifted off Γ", "spin": "It was run without spin.", "outcome": "It gives no free carriers.", "undoped_gap_eV": 2.653, "gap_change_eV": -0.144, "conduction_edge": {"shift_eV": -0.079, "weight_kept_percent": 99, "on_the_dopant_percent": 3.0}, "valence_edge": {"shift_eV": 0.064, "weight_kept_percent": 97, "on_the_dopant_percent": 0.0}, "gap_between_the_cell's_filled_and_empty_bands_at_the_k_points_run_eV": 2.509, "conduction_band_at_the_level_that_one_electron_for_each_dopant_would_reach": {"slope_over_the_undoped_band's": 1.01, "with_only_the_seven_nearest_put_down_to_the_array": 1.01, "with_the_array's_own_slowing": 1.0, "weight_kept_percent": 99, "on_the_dopant_percent": 2.6, "mostly_in_its_shell": "s", "on_the_replaced_atom_when_undoped_percent": 2.3}, "scattering_potential_for_electrons_eV_ang3": 3.0}, "LAK, a meta-GGA made for gaps and bonding": {"k_mesh": "4×4×4, shifted off Γ", "spin": "It was run without spin.", "outcome": "It gives no free carriers.", "undoped_gap_eV": 2.197, "gap_change_eV": -0.145, "conduction_edge": {"shift_eV": -0.085, "weight_kept_percent": 99, "on_the_dopant_percent": 3.0}, "valence_edge": {"shift_eV": 0.06, "weight_kept_percent": 97, "on_the_dopant_percent": 0.0}, "gap_between_the_cell's_filled_and_empty_bands_at_the_k_points_run_eV": 2.052, "conduction_band_at_the_level_that_one_electron_for_each_dopant_would_reach": {"slope_over_the_undoped_band's": 1.0, "with_only_the_seven_nearest_put_down_to_the_array": 1.0, "with_the_array's_own_slowing": 1.0, "weight_kept_percent": 99, "on_the_dopant_percent": 2.6, "mostly_in_its_shell": "s", "on_the_replaced_atom_when_undoped_percent": 2.3}, "scattering_potential_for_electrons_eV_ang3": 4.0}, "agreement": "The methods agree on the number of free carriers. At the undoped lattice the gap narrows in HSE06, r²SCAN, TASK and LAK."}, "run_times": ["PBEsol relaxation of a doped cell in VASP, 6 runs (72 atoms): 333 to 668 s each on 8 vCPUs (AMD EPYC, Intel Xeon).", "r²SCAN relaxation of a doped cell in VASP, 3 runs (72 atoms): 995 to 2,433 s each on 32 vCPUs (AMD EPYC, Intel Xeon).", "r²SCAN stress of the doped cell in VASP (72 atoms): 1,144 s on 32 vCPUs (AMD EPYC).", "r²SCAN stress of the undoped cell in VASP (72 atoms): 1,057 s on 32 vCPUs (AMD EPYC).", "r²SCAN bands of the doped cell in VASP (72 atoms): 981 s on 32 vCPUs (AMD EPYC).", "r²SCAN bands of the undoped cell in VASP (72 atoms): 1,164 s on 32 vCPUs (AMD EPYC).", "TASK bands of the doped cell in VASP (72 atoms): 698 s on 32 vCPUs (Intel Xeon).", "TASK bands of the undoped cell in VASP (72 atoms): 666 s on 32 vCPUs (AMD EPYC).", "LAK bands of the doped cell in VASP (72 atoms): 832 s on 32 vCPUs (AMD EPYC).", "LAK bands of the undoped cell in VASP (72 atoms): 1,071 s on 32 vCPUs (Intel Xeon).", "HSE06 bands of the doped cell in VASP (72 atoms): 8,715 s on 32 vCPUs (AMD EPYC).", "HSE06 bands of the undoped cell in VASP (72 atoms): 6,934 s on 32 vCPUs (AMD EPYC)."]}